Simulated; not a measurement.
{"formula": "BaLaAgTe2Se", "space_group": "Cmcm", "property": "band gap under pressure", "method": {"name": "r²SCAN+rVV10, from cells of slightly less and more volume with the shape and atoms relaxed, at 0 K", "program": "our DFT code", "known_error": "In our tests of r²SCAN on nine mostly stiff crystals without moments, the gap's dE/d ln V was on average 1.0 eV from the measured one and its dE/dP 7 meV per GPa, though a soft crystal's error per GPa can be many times that."}, "notes": ["The slopes leave out spin–orbit coupling, which can change them.", "The remaining notes are on the crystal's structure and ground state.", "r²SCAN+rVV10 puts Cu's and Ag's filled d levels too high, so such a compound's gap is typically 0.6 to 1.1 eV too narrow, and can close.", "With spin–orbit coupling a gap in r²SCAN+rVV10 is usually too narrow, so it needn't be nearer the real one than the gap without."], "structure": {"cell": {"a": 4.563, "b": 14.907, "c": 11.25}, "sites": [["Ag", "4c", 0, 0.4738, 0.25], ["Ba", "4c", 0, 0.7347, 0.25], ["La", "4a", 0, 0, 0], ["Te", "8f", 0, 0.3538, 0.0596], ["Se", "4c", 0, 0.0745, 0.25]], "relaxed_in": "r²SCAN+rVV10", "starting_structure": "a calculated one from the Open Quantum Materials Database"}, "values": {"gap_slope_with_pressure_meV_per_GPa": -60.6, "gap_slope_with_log_volume_eV": 2.56, "least_direct_gap_slope_with_log_volume_eV": 1.31, "hydrostatic_bulk_modulus_GPa": 42.3}, "ground_state": {"method": "r²SCAN+rVV10", "program": "our DFT code", "energy_above_hull_meV_per_atom": 0, "band_gap_eV": 1.36, "band_gap_with_spin_orbit_eV": 1.18, "magnetic_order": "none"}, "repeats": [{"of": "a calculation under pressure", "report": ["This is VASP's calculation of the response to pressure, in r²SCAN+rVV10, after the crystal was relaxed again.", "Under pressure: with 2% less and more volume (steps of 0.02 in ln V), and the shape and atoms relaxed, the pressure changes by +0.89 and −0.81 GPa, which is a bulk modulus of 42.4 GPa.", "The r²SCAN+rVV10 gap changes by −52 meV when squeezed and by +50 meV when stretched, so dE/d ln V is 2.55 eV and dE/dP is −60.0 meV per GPa.", "The least direct gap changes by −26 meV when squeezed and by +25 meV when stretched, so its dE/d ln V is 1.27 eV and its dE/dP is −29.9 meV per GPa.", "To allow for noise, this repeat takes a kink 1.5 times as large as a first run would. It may leave a strained cell's shape less fully relaxed, and doesn't refine its search for the band edges."], "run_times": {"this_calculation": ["The learned potential PET-OMat, finite-difference Hessian to precondition DFT's relaxation, 4 runs (12 atoms): 10 to 11 s each on 4 vCPUs, summing to 41 s."]}}], "notes_on_the_results": {"notes": ["With 2% less and more volume (steps of 0.02 in ln V), and the shape and atoms relaxed, the pressure changes by +0.89 and −0.81 GPa, which is a bulk modulus of 42.3 GPa. Each 1% of volume changes a by 0.30%, b by 0.41% and c by 0.29%.", "The r²SCAN+rVV10 gap changes by −52 meV when squeezed and by +51 meV when stretched, so dE/d ln V is 2.56 eV and dE/dP is −60.6 meV per GPa.", "The least direct gap changes by −28 meV when squeezed and by +25 meV when stretched, so its dE/d ln V is 1.31 eV and its dE/dP is −31.1 meV per GPa."]}, "run_times": {"this_property": ["Our DFT code, r²SCAN+rVV10 relaxation in a fixed cell, 6 runs (12 atoms, 120 k-points): from 12 s (1 step) to 42 s (4 steps) on 16 vCPUs (AMD EPYC), summing to 2.3 min.", "Our DFT code, r²SCAN+rVV10 single point with band energies, 3 runs (12 atoms, 24 k-points, bands at 55 k-points): 11 to 14 s each on 16 vCPUs (AMD EPYC), summing to 38 s.", "Together these used 47 vCPU-minutes."]}}